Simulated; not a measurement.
{"material": "amorphous La₀.₆Be₀.₄O₁.₃ on GaN", "family": "amorphous insulators on GaN and silicon carbide", "design": {"channel": "GaN", "host": "La", "guest": "Be", "share": 0.4, "nitrogen": 0}, "what": "band alignment of amorphous La₀.₆Be₀.₄O₁.₃ on GaN(0001)", "method": "The line-up is the mean of 10 stacks in r²SCAN, and the insulator's edges are the median of 6 vibrating cells in dielectric-dependent PBE0. All were quenched with the learned potential PET-MAD. The channel's edges are HSE06's, with spin–orbit coupling. The code is our DFT code, but for the channel's lattice and spin–orbit shift and the permittivity, which are VASP's. The interfaces are abrupt, with no interlayer. A stack has a gap if r²SCAN gives it over 0.3 eV at its one k-point. The others are averaged in, and the barriers are unsound if they are the majority. The optical permittivity is from r²SCAN in VASP.", "check_against_measurements": {"summary": "Barriers for holes were compared with 18 photoemission values from three groups, mostly of simple oxides on GaN. A change of insulator within one group's values was 0.63 eV off, against 1.03 eV for predicting no change, but among the metal oxides alone it was hardly better than predicting no change. Barriers for electrons failed the same check (1.6 eV off, no better than no change), and oxynitrides, the interface's own dipole and the other properties are unchecked.", "properties": {"barrier for holes": {"bar": "missed, with an error in a change of 0.63 eV, where 0.5 was allowed and predicting no change gives 1.03", "least_change_taken_as_resolved": "0.65 eV"}}, "failed": {"barrier for electrons": "an error in a change of 1.63 eV, against a bar of 0.50 and 1.60 for predicting no change"}}, "known_limit": "Against 12 measured cases on GaN and SiC, ten of this method's conduction edges were within about 0.8 eV, as often high as low. MgO's was about 3 eV too low, and that of an oxide of Al and Ti 1.5 eV too high. So a change in the barrier for electrons between insulators was no better than predicting none.", "caveats": ["By our own rule, a cell is partly crystallised if its cations' strongest Bragg peak is over half a perfect crystal's. Glassy ones have 0.15 to 0.4 of it, and some lie between.", "The hybrid's gaps of these glasses can miss those of real films by about 2 eV either way. Silica's is 9.9 eV against a measured 8.9 (Afanas'ev and Stesmans, 2000), and MgO's barriers on GaN are 2.3 eV for holes and 0.1 for electrons, against a measured 1.2 and 2.8 (Supardan and colleagues, 2019)."], "against_photoemission": "This very pair wasn't compared. In the check's La₂O₃ on GaN, the barrier for holes is 0.97 eV below one group's measured value. This design may miss by another amount.", "percent_of_stacks_with_a_gap": 100.0, "channel_gap_ev": 3.154, "values": {"electron_barrier_ev": 1.745, "hole_barrier_ev": 0.847, "insulator_gap_ev": 5.746, "density_g_cm3": 5.557, "optical_permittivity": 3.908}, "standard_errors_of_sampling": {"electron_barrier_ev": 0.129, "hole_barrier_ev": 0.116, "insulator_gap_ev": 0.072, "density_g_cm3": 0.029, "optical_permittivity": 0.024}, "partly_crystallised_but_counted_with_the_rest": {"stacks": "0 of 10", "cells_of_the_glass": "0 of 6"}, "definitions": "The barrier for holes is the channel's valence edge less the insulator's, and that for electrons is the insulator's conduction edge less the channel's. By our own rule, the glass's valence edge passes over one filled level for every 20 anions, which in oxides usually puts it 0.2 to 0.7 eV under the highest, and with nitrogen can put it further. Its conduction edge passes over up to as many empty levels that are spread over fewer than ten atoms.", "run_times": ["r²SCAN and HSE06 on the channel's crystal in our DFT code (4 atoms): 11 s on 16 vCPUs (Intel Xeon).", "melt, quench and vibrations of the glass with PET-MAD, 6 runs (108 atoms): 2,262 to 2,686 s each on 4 vCPUs (AMD EPYC).", "r²SCAN relaxation of the glass in our DFT code, 6 runs (108 atoms): 210 to 685 s each on 16 vCPUs (AMD EPYC, Intel Xeon).", "levels of the glass in our DFT code, once with HSE06 and twice with dielectric-dependent PBE0, 6 runs (108 atoms): 259 to 440 s each on 16 vCPUs (AMD EPYC, Intel Xeon).", "melt and quench of the insulator on the channel with PET-MAD, 10 runs (292 atoms): 584 to 3,236 s each on 16 vCPUs (AMD EPYC, Intel Xeon).", "r²SCAN relaxation of the stack in our DFT code, 10 runs (382 atoms): 507 to 2,260 s each on 16 vCPUs (Intel Xeon)."]}